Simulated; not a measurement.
{"formula": "InAlN2", "space_group": "Pna2_1", "property": "Raman spectrum", "method": {"name": "harmonic modes at Γ, from force constants, Born charges and Raman tensors by perturbation theory in r²SCAN, with Placzek's formula for a powder's areas at 532 nm and 300 K, off resonance", "program": "The DFT code, with our own scripts for the modes, their symmetries and their areas", "known_error": "In our tests on 40 insulators, half of 110 measured Raman lines were met within 1.4%, and nine in ten within 7%; the line of largest area was the one that is measured strongest in 8 of 10 crystals (whose spectra we took from memory), and no efficiency was set against a measured one."}, "notes": ["Strongest means of largest area. Widths aren't calculated, and a narrow line may stand taller.", "Only a few kinds of bond are examined in naming a mode's motion, so it may also stretch others.", "The remaining notes are on the crystal's structure and ground state.", "The gap in r²SCAN is typically 20 to 30% too narrow, by our tests."], "caution": "Some of these results are doubtful; see the notes after them.", "structure": {"cell": {"a": 5.714, "b": 6.646, "c": 5.359}, "sites": [["In", "4a", 0.0908, 0.1235, 0], ["Al", "4a", 0.0761, 0.6256, 0.0028], ["N", "4a", 0.0596, 0.6032, 0.3545], ["N", "4a", 0.1042, 0.147, 0.4061]], "relaxed_in": "r²SCAN", "starting_structure": "a calculated one from the Materials Project"}, "values": {"lines_allowed_by_symmetry": 45, "strongest_line_cm-1": 592, "strongest_line_percent_of_area": 38, "strongest_line_efficiency_1e-9_per_cm_per_sr": 250, "total_efficiency_1e-9_per_cm_per_sr": 650, "lines": [{"frequency_cm-1": 110, "symmetry": "A1", "area_percent_of_strongest": 4, "kinetic_energy_and_motion": "In 92%"}, {"frequency_cm-1": 117, "symmetry": "B1", "area_percent_of_strongest": "<1", "kinetic_energy_and_motion": "In 84%"}, {"frequency_cm-1": 117, "symmetry": "A2", "area_percent_of_strongest": "<1", "kinetic_energy_and_motion": "In 88%"}, {"frequency_cm-1": 127, "symmetry": "A2", "area_percent_of_strongest": "<1", "kinetic_energy_and_motion": "In 93%"}, {"frequency_cm-1": 151, "symmetry": "A1", "area_percent_of_strongest": 1, "kinetic_energy_and_motion": "In 91%"}, {"frequency_cm-1": 155, "symmetry": "B1", "area_percent_of_strongest": "<1", "kinetic_energy_and_motion": "In 89%"}, {"frequency_cm-1": 161, "symmetry": "B2", "area_percent_of_strongest": "<1", "kinetic_energy_and_motion": "In 89%"}, {"frequency_cm-1": 168, "symmetry": "B2", "area_percent_of_strongest": "<1", "kinetic_energy_and_motion": "In 97%"}, {"frequency_cm-1": 181, "symmetry": "A2", "area_percent_of_strongest": "<1", "kinetic_energy_and_motion": "In 94%"}, {"frequency_cm-1": 256, "symmetry": "B1", "area_percent_of_strongest": "<1", "kinetic_energy_and_motion": "Al 49%, In 29%, N 22%"}, {"frequency_cm-1": 260, "symmetry": "A1", "area_percent_of_strongest": 2, "kinetic_energy_and_motion": "Al 49%, In 26%, N 25%"}, {"frequency_cm-1": 276, "symmetry": "A1", "area_percent_of_strongest": "<1", "kinetic_energy_and_motion": "Al 65%, N 26%"}, {"frequency_cm-1": 289, "symmetry": "A2", "area_percent_of_strongest": "<1", "kinetic_energy_and_motion": "Al 73%, N 25%"}, {"frequency_cm-1": 293, "symmetry": "B2", "area_percent_of_strongest": "<1", "kinetic_energy_and_motion": "Al 47%, In 31%, N 22%"}, {"frequency_cm-1": 343, "symmetry": "A2", "area_percent_of_strongest": 3, "kinetic_energy_and_motion": "Al 59%, N 30%"}, {"frequency_cm-1": 346, "symmetry": "B1", "area_percent_of_strongest": "<1", "kinetic_energy_and_motion": "Al 63%, N 26%"}, {"frequency_cm-1": 401, "symmetry": "B2", "area_percent_of_strongest": "<1", "kinetic_energy_and_motion": "Al 68%, N 25%"}, {"frequency_cm-1": 415, "symmetry": "A1", "area_percent_of_strongest": 1, "kinetic_energy_and_motion": "Al 77%, N 18%"}, {"frequency_cm-1": 421, "symmetry": "B1", "area_percent_of_strongest": "<1", "kinetic_energy_and_motion": "Al 54%, N 34%"}, {"frequency_cm-1": 430, "symmetry": "B2", "area_percent_of_strongest": "<1", "kinetic_energy_and_motion": "Al 81%, N 15%"}, {"frequency_cm-1": 436, "symmetry": "A2", "area_percent_of_strongest": 1, "kinetic_energy_and_motion": "Al 68%, N 31%"}, {"frequency_cm-1": 487, "symmetry": "A2", "area_percent_of_strongest": 7, "kinetic_energy_and_motion": "N 80%, Al 16%"}, {"frequency_cm-1": 510, "symmetry": "A1", "area_percent_of_strongest": 20, "kinetic_energy_and_motion": "N 90%"}, {"frequency_cm-1": 510, "symmetry": "B1", "area_percent_of_strongest": 5, "kinetic_energy_and_motion": "N 86%"}, {"frequency_cm-1": 518, "symmetry": "A1", "area_percent_of_strongest": 34, "kinetic_energy_and_motion": "N 90%"}, {"frequency_cm-1": 524, "symmetry": "B2", "area_percent_of_strongest": 10, "kinetic_energy_and_motion": "N 96%"}, {"frequency_cm-1": 547, "symmetry": "B1", "area_percent_of_strongest": 9, "kinetic_energy_and_motion": "N 79%, Al 18%"}, {"frequency_cm-1": 555, "symmetry": "A2", "area_percent_of_strongest": 8, "kinetic_energy_and_motion": "N 92%"}, {"frequency_cm-1": 575, "symmetry": "B2", "area_percent_of_strongest": 5, "kinetic_energy_and_motion": "N 73%, Al 26%"}, {"frequency_cm-1": 579, "symmetry": "A1", "area_percent_of_strongest": 19, "kinetic_energy_and_motion": "N 69%, Al 30%; stretches Al–N"}, {"frequency_cm-1": 582, "symmetry": "B1", "area_percent_of_strongest": 7, "kinetic_energy_and_motion": "N 74%, Al 25%; stretches Al–N"}, {"frequency_cm-1": 583, "symmetry": "A2", "area_percent_of_strongest": "<1", "kinetic_energy_and_motion": "N 85%"}, {"frequency_cm-1": 592, "symmetry": "A1", "area_percent_of_strongest": 100, "kinetic_energy_and_motion": "N 97%"}, {"frequency_cm-1": 610, "symmetry": "B2", "area_percent_of_strongest": 4, "kinetic_energy_and_motion": "N 84%, Al 15%; stretches Al–N"}, {"frequency_cm-1": 624, "symmetry": "B2", "area_percent_of_strongest": 6, "kinetic_energy_and_motion": "N 80%, Al 19%; stretches Al–N"}, {"frequency_cm-1": 642, "symmetry": "A2", "area_percent_of_strongest": 9, "kinetic_energy_and_motion": "N 76%, Al 24%; stretches Al–N"}, {"frequency_cm-1": 656, "symmetry": "B1", "area_percent_of_strongest": 3, "kinetic_energy_and_motion": "N 79%, Al 21%; stretches Al–N"}, {"frequency_cm-1": 678, "symmetry": "A1", "area_percent_of_strongest": "<1", "kinetic_energy_and_motion": "N 76%, Al 24%; stretches Al–N"}, {"frequency_cm-1": 687, "symmetry": "B1", "area_percent_of_strongest": "<1", "kinetic_energy_and_motion": "N 82%, Al 17%; stretches Al–N"}, {"frequency_cm-1": 695, "symmetry": "A2", "area_percent_of_strongest": "<1", "kinetic_energy_and_motion": "N 81%, Al 19%; stretches Al–N"}, {"frequency_cm-1": 695, "symmetry": "B2", "area_percent_of_strongest": "<1", "kinetic_energy_and_motion": "N 87%; stretches Al–N"}, {"frequency_cm-1": 710, "symmetry": "B2", "area_percent_of_strongest": "<1", "kinetic_energy_and_motion": "N 93%; stretches Al–N"}, {"frequency_cm-1": 713, "symmetry": "A1", "area_percent_of_strongest": "<1", "kinetic_energy_and_motion": "N 80%, Al 20%; stretches Al–N"}, {"frequency_cm-1": 722, "symmetry": "A2", "area_percent_of_strongest": "<1", "kinetic_energy_and_motion": "N 85%, Al 15%; stretches Al–N"}, {"frequency_cm-1": 736, "symmetry": "B1", "area_percent_of_strongest": "<1", "kinetic_energy_and_motion": "N 85%; stretches Al–N"}], "optical_modes_by_where_symmetry_allows_them": {"Raman": "12A2", "Raman and infrared": "11A1 + 11B1 + 11B2"}, "mean_electronic_permittivity": 5.49}, "ground_state": {"method": "r²SCAN", "program": "dft", "energy_above_hull_meV_per_atom": 14, "magnetic_order": "none"}, "notes_on_the_results": {"notes": ["In the vibration at 592 cm⁻¹, with the largest move of an atom taken as 0.1 Å, the first-order changes of length include +0.02 to +0.07 Å for Al–N (1.88 to 1.90 Å long, and changing most at 1.89) and −0.08 to −0.03 Å for In–N (2.15 to 2.18 Å long, and changing most at 2.16).", "With a least direct gap of only 2.04 eV in r²SCAN, the Raman strengths are rough, and in our test a gap of 1.2 eV gave ZnO the wrong strongest line. They grow fast as a gap narrows, so any error in the gap shows in them, and a laser of 2.33 eV that is near the real gap, or above it, gives other strengths, by resonance.", "Polar modes are given at their transverse frequencies, with only the Raman area that is scattered within about 15 cm⁻¹ of those. Their longitudinal and oblique waves scatter at other frequencies, up to 801 cm⁻¹, and are left out of the lines, the total and the shares.", "A separate calculation of its harmonic spectrum, by frozen waves, found no imaginary mode at its own wavevectors."]}, "run_times": {"this_property": ["r²SCAN DFPT Γ-point phonons, permittivity and Born charges with their ground state (16 atoms, 72 k-points, further k-points of its own for the field's response): 5 s on one H100 GPU.", "r²SCAN DFPT Raman tensors and χ⁽²⁾ with their ground state (16 atoms, 80 k-points, 180-point k-mesh for the density and further k-points of its own for the field's response): 2.3 min on 16 vCPUs (AMD EPYC).", "Together these used 37 vCPU-minutes and 5 s of an H100."]}}